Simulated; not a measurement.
{"material": "Cr(110) on Ti-ended TiB₂(0001) (aluminium diboride structure)", "family": "metal films on borides", "design": {"metal": "Cr(110)", "substrate": "TiB2(0001):Ti"}, "interface": "Cr(110) on Ti-ended TiB₂(0001) (aluminium diboride structure)", "metal_structure": "bcc", "model": "A clean film on a clean face, at 0 K. It is strained to a common cell with at least six of its atoms to a layer, and never to a smaller one or a multiple of that, even where the two lattices match, so it usually meets the face at many different sites. The work of adhesion is the work to part them, or twice the metal's surface energy if that is less. The contact angle follows from it by the Young–Dupré equation.", "method": "r²SCAN+rVV10 with PAW at 450 eV, in our DFT code. The learned potential PET-MAD searched for the face's reconstruction and the film's placing, and DFT relaxed the lowest that it found, with the ceramic's lower half held and the film's outer layers rigid. There is no dipole correction. Each material's crystal and surface energy, and an insulator's band edges, were calculated once beforehand, and aren't among this design's timed runs.", "check_against_measurements": {"summary": "The work of adhesion was compared with published wetting, mostly read at second hand (Samsonov 1973, Passerone 2006 and 2007, and others). Nearly all is of liquid drops, whose works were divided by 0.78, the median ratio of the liquids' measured tensions to the calculated surface energies. On 18 pairs, changes were 1.21 J/m² off, against 1.36 for predicting none. All 18 were calculated to wet fully, though 13 were measured at over 90°, perhaps on oxidised faces. Each value is then twice the metal's surface energy, whatever the substrate. With one disputed pair, Cu on TiB₂, the method is no better than predicting no change. The height is unchecked. Those pairs are all on TiB₂, ZrB₂ and HfB₂, so the other borides are unchecked, as are films of Sb, Bi and compounds.", "properties": {"work of adhesion": {"bar": "missed, with an error in a change of 1.21 J/m² where at most 0.45 was allowed, and 55% of signs right where 80% were needed", "least_change_taken_as_resolved": "1.3 J/m²"}}}, "known_limit": "The work to part is the strained film's, while the metal's surface energy is the unstrained one. The contact angle, the cap on the work of adhesion and any interface energy therefore mix the two, and may be biased where the strain changes the film's area by over 5%, as it does in this cell. The size of that bias wasn't calculated.", "warnings": ["This method makes chromium far too magnetic, with 2.4 to 2.8 μB inside test films and a lattice constant of 2.945 Å in our DFT code, and 2.7 μB and 2.950 Å for the crystal in VASP, against a measured 0.62 μB and 2.884 Å (as quoted by Harris-Lee et al. 2021, arXiv:2103.02532). Held nonmagnetic, in cells of other strains, its surface energy was a quarter higher, and its work to part about 0.1 J/m² higher on three oxides and 1.0 higher on one nitride. So its values needn't be real chromium's.", "The pair was screened for reactions by a potential with no spin, which can miss this metal's."], "work_of_adhesion_J_per_m2": 4.56, "work_to_part_J_per_m2": 4.56, "work_to_part_before_sides_relax_J_per_m2": 4.6, "work_to_part_by_PET_MAD_J_per_m2": 5.3, "given_back_as_sides_relax_J_per_m2": {"film": 0.03, "ceramic": 0.02}, "contact_angle_degrees": 63, "metal_surface_energy_J_per_m2": 3.13, "ceramic_surface_energy_mean_of_both_faces_J_per_m2": 4.68, "first_layer_above_highest_ceramic_atom_angstrom": 2.39, "first_layer_to_nearest_ceramic_atom": {"Cr–Ti": {"least_angstrom": 2.54, "mean_angstrom": 2.69, "film_atoms": 12, "film_atoms_near_the_least": 12, "near_means_within_angstrom": 0.35}, "Cr–B": {"least_angstrom": 3.95, "mean_angstrom": 4.05, "film_atoms": 12, "film_atoms_near_the_least": 12, "near_means_within_angstrom": 0.35}}, "in_the_top_angstrom_of_a_cell_of_the_bare_face": "1 Ti", "area_angstrom2": 79.1, "film_principal_strains": [0.0475, 0.0263], "angle_as_laid_between_film_shortest_in_plane_bond_and_face_shortest_repeat_degrees": 19.1, "k_mesh": [5, 2, 1], "structure_relaxed_by_PET_MAD": {"cell_angstrom": [[4.534, 2.618, 0.0], [-7.556, 13.088, 0.0], [0.0, 0.0, 27.042]], "elements": ["Ti", "Ti", "Ti", "Ti", "Ti", "Ti", "Ti", "Ti", "Ti", "Ti", "B", "B", "B", "B", "B", "B", "B", "B", "B", "B", "B", "B", "B", "B", "B", "B", "B", "B", "B", "B", "Ti", "Ti", "Ti", "Ti", "Ti", "Ti", "Ti", "Ti", "Ti", "Ti", "B", "B", "B", "B", "B", "B", "B", "B", "B", "B", "B", "B", "B", "B", "B", "B", "B", "B", "B", "B", "Ti", "Ti", "Ti", "Ti", "Ti", "Ti", "Ti", "Ti", "Ti", "Ti", "B", "B", "B", "B", "B", "B", "B", "B", "B", "B", "B", "B", "B", "B", "B", "B", "B", "B", "B", "B", "Cr", "Cr", "Cr", "Cr", "Cr", "Cr", "Cr", "Cr", "Cr", "Cr", "Cr", "Cr", "Cr", "Cr", "Cr", "Cr", "Cr", "Cr", "Cr", "Cr", "Cr", "Cr", "Cr", "Cr", "Cr", "Cr", "Cr", "Cr", "Cr", "Cr", "Cr", "Cr", "Cr", "Cr", "Cr", "Cr", "Cr", "Cr", "Cr", "Cr", "Cr", "Cr", "Cr", "Cr", "Cr", "Cr", "Cr", "Cr"], "positions_angstrom": [[-6.044, 10.42, 13.487], [-4.524, 13.144, 13.484], [-4.535, 7.854, 13.484], [-3.116, 10.481, 13.477], [-3.013, 5.291, 13.484], [-1.414, 7.84, 13.474], [-1.604, 2.628, 13.477], [0.001, 5.185, 13.487], [-7.459, 13.076, 13.474], [1.51, 2.619, 13.484], [-1.525, 11.336, 11.88], [-4.542, 11.344, 11.867], [0.01, 8.74, 11.865], [-3.016, 8.724, 11.89], [1.503, 6.109, 11.867], [-1.5, 6.108, 11.866], [3.028, 3.488, 11.89], [-0.014, 3.483, 11.88], [-3.011, 13.961, 11.866], [1.522, 0.887, 11.865], [-4.543, 9.586, 11.865], [-3.031, 12.218, 11.868], [-3.007, 6.991, 11.879], [-1.517, 9.6, 11.891], [-1.52, 4.365, 11.868], [0.011, 6.983, 11.867], [-0.006, 1.748, 11.891], [1.502, 4.351, 11.865], [-6.034, 12.218, 11.867], [3.038, 1.755, 11.879], [-6.046, 10.469, 10.259], [-4.532, 13.092, 10.259], [-4.534, 7.854, 10.264], [-3.024, 10.469, 10.266], [-3.021, 5.239, 10.259], [-1.508, 7.857, 10.266], [-1.513, 2.616, 10.266], [-0.001, 5.234, 10.259], [0.003, 0.004, 10.266], [1.511, 2.619, 10.264], [-1.511, 11.343, 8.652], [-4.534, 11.343, 8.652], [0.0, 8.725, 8.652], [-3.022, 8.725, 8.652], [1.511, 6.108, 8.652], [-1.511, 6.108, 8.652], [3.022, 3.49, 8.652], [-0.0, 3.49, 8.652], [-3.022, 13.96, 8.652], [1.511, 0.872, 8.652], [-4.534, 9.598, 8.652], [-3.022, 12.216, 8.652], [-3.022, 6.98, 8.652], [-1.511, 9.598, 8.652], [-1.511, 4.363, 8.652], [0.0, 6.98, 8.652], [0.0, 1.745, 8.652], [1.511, 4.363, 8.652], [-6.045, 12.216, 8.652], [3.023, 1.745, 8.652], [-6.045, 10.47, 6.996], [-4.534, 13.088, 6.996], [-4.534, 7.853, 6.996], [-3.022, 10.47, 6.996], [-3.022, 5.235, 6.996], [-1.511, 7.853, 6.996], [-1.511, 2.618, 6.996], [-0.0, 5.235, 6.996], [0.0, 0.0, 6.996], [1.511, 2.618, 6.996], [-1.511, 11.343, 5.5], [-4.534, 11.343, 5.5], [0.0, 8.725, 5.5], [-3.022, 8.725, 5.5], [1.511, 6.108, 5.5], [-1.511, 6.108, 5.5], [3.022, 3.49, 5.5], [-0.0, 3.49, 5.5], [-3.022, 13.96, 5.5], [1.511, 0.872, 5.5], [-4.534, 9.598, 5.5], [-3.022, 12.215, 5.5], [-3.022, 6.98, 5.5], [-1.511, 9.598, 5.5], [-1.511, 4.363, 5.5], [0.0, 6.98, 5.5], [0.0, 1.745, 5.5], [1.511, 4.363, 5.5], [-6.045, 12.215, 5.5], [3.023, 1.745, 5.5], [-0.748, 2.651, 15.736], [1.798, 1.237, 15.713], [0.768, 6.564, 15.661], [-4.77, 9.296, 15.706], [-2.26, 7.889, 15.74], [-3.006, 13.105, 15.667], [1.276, 4.061, 15.706], [-0.749, 0.037, 15.74], [-1.495, 5.252, 15.667], [-2.259, 10.504, 15.736], [-4.247, 6.472, 15.713], [-5.277, 11.8, 15.661], [-0.121, 4.646, 17.572], [2.648, 3.296, 17.567], [-2.877, 5.874, 17.567], [-3.865, 11.156, 17.588], [-1.098, 9.839, 17.564], [-6.686, 12.45, 17.585], [0.414, 1.986, 17.564], [-4.388, 13.726, 17.567], [-2.354, 3.303, 17.588], [-3.397, 8.531, 17.567], [-0.641, 7.214, 17.585], [-6.166, 9.882, 17.572], [-0.992, 2.64, 19.459], [1.779, 1.331, 19.459], [0.771, 6.566, 19.459], [-4.77, 9.184, 19.459], [-1.999, 7.875, 19.459], [-3.007, 13.11, 19.459], [1.275, 3.948, 19.459], [-0.488, 0.022, 19.459], [-1.496, 5.257, 19.459], [-2.503, 10.492, 19.459], [-4.266, 6.566, 19.459], [-5.274, 11.801, 19.459], [-0.11, 4.603, 21.542], [2.66, 3.294, 21.542], [-2.881, 5.912, 21.542], [-3.888, 11.147, 21.542], [-1.118, 9.838, 21.542], [-6.659, 12.456, 21.542], [0.394, 1.985, 21.542], [-4.392, 13.764, 21.542], [-2.377, 3.294, 21.542], [-3.385, 8.529, 21.542], [-0.614, 7.22, 21.542], [-6.155, 9.838, 21.542]]}, "structure_relaxed_by_DFT": {"cell_angstrom": [[4.534, 2.618, 0.0], [-7.556, 13.088, 0.0], [0.0, 0.0, 27.042]], "elements": ["Ti", "Ti", "Ti", "Ti", "Ti", "Ti", "Ti", "Ti", "Ti", "Ti", "B", "B", "B", "B", "B", "B", "B", "B", "B", "B", "B", "B", "B", "B", "B", "B", "B", "B", "B", "B", "Ti", "Ti", "Ti", "Ti", "Ti", "Ti", "Ti", "Ti", "Ti", "Ti", "B", "B", "B", "B", "B", "B", "B", "B", "B", "B", "B", "B", "B", "B", "B", "B", "B", "B", "B", "B", "Ti", "Ti", "Ti", "Ti", "Ti", "Ti", "Ti", "Ti", "Ti", "Ti", "B", "B", "B", "B", "B", "B", "B", "B", "B", "B", "B", "B", "B", "B", "B", "B", "B", "B", "B", "B", "Cr", "Cr", "Cr", "Cr", "Cr", "Cr", "Cr", "Cr", "Cr", "Cr", "Cr", "Cr", "Cr", "Cr", "Cr", "Cr", "Cr", "Cr", "Cr", "Cr", "Cr", "Cr", "Cr", "Cr", "Cr", "Cr", "Cr", "Cr", "Cr", "Cr", "Cr", "Cr", "Cr", "Cr", "Cr", "Cr", "Cr", "Cr", "Cr", "Cr", "Cr", "Cr", "Cr", "Cr", "Cr", "Cr", "Cr", "Cr"], "positions_angstrom": [[-6.05, 10.439, 13.44], [-4.526, 13.118, 13.438], [-4.536, 7.854, 13.434], [-3.066, 10.48, 13.423], [-3.015, 5.265, 13.438], [-1.468, 7.839, 13.422], [-1.555, 2.627, 13.423], [-0.005, 5.204, 13.44], [-7.513, 13.074, 13.422], [1.509, 2.618, 13.434], [-1.518, 11.338, 11.878], [-4.539, 11.343, 11.88], [0.006, 8.73, 11.876], [-3.02, 8.724, 11.887], [1.506, 6.108, 11.88], [-1.505, 6.106, 11.875], [3.025, 3.489, 11.887], [-0.007, 3.486, 11.878], [-3.016, 13.959, 11.875], [1.517, 0.878, 11.876], [-4.54, 9.592, 11.875], [-3.028, 12.216, 11.875], [-3.016, 6.984, 11.879], [-1.514, 9.597, 11.887], [-1.517, 4.363, 11.875], [0.006, 6.98, 11.88], [-0.003, 1.744, 11.887], [1.505, 4.357, 11.875], [-6.04, 12.215, 11.88], [3.029, 1.748, 11.879], [-6.045, 10.468, 10.264], [-4.534, 13.09, 10.264], [-4.534, 7.852, 10.267], [-3.024, 10.47, 10.271], [-3.023, 5.237, 10.264], [-1.51, 7.852, 10.271], [-1.513, 2.617, 10.271], [0.0, 5.233, 10.264], [0.002, -0.0, 10.271], [1.511, 2.617, 10.267], [-1.511, 11.343, 8.652], [-4.534, 11.343, 8.652], [0.0, 8.725, 8.652], [-3.022, 8.725, 8.652], [1.511, 6.108, 8.652], [-1.511, 6.108, 8.652], [3.022, 3.49, 8.652], [0.0, 3.49, 8.652], [-3.022, 13.96, 8.652], [1.511, 0.872, 8.652], [-4.534, 9.598, 8.652], [-3.022, 12.216, 8.652], [-3.022, 6.98, 8.652], [-1.511, 9.598, 8.652], [-1.511, 4.363, 8.652], [0.0, 6.98, 8.652], [0.0, 1.745, 8.652], [1.511, 4.363, 8.652], [-6.045, 12.216, 8.652], [3.023, 1.745, 8.652], [-6.045, 10.47, 6.996], [-4.534, 13.088, 6.996], [-4.534, 7.853, 6.996], [-3.022, 10.47, 6.996], [-3.022, 5.235, 6.996], [-1.511, 7.853, 6.996], [-1.511, 2.618, 6.996], [0.0, 5.235, 6.996], [0.0, 0.0, 6.996], [1.511, 2.618, 6.996], [-1.511, 11.343, 5.5], [-4.534, 11.343, 5.5], [0.0, 8.725, 5.5], [-3.022, 8.725, 5.5], [1.511, 6.108, 5.5], [-1.511, 6.108, 5.5], [3.022, 3.49, 5.5], [0.0, 3.49, 5.5], [-3.022, 13.96, 5.5], [1.511, 0.872, 5.5], [-4.534, 9.598, 5.5], [-3.022, 12.215, 5.5], [-3.022, 6.98, 5.5], [-1.511, 9.598, 5.5], [-1.511, 4.363, 5.5], [0.0, 6.98, 5.5], [0.0, 1.745, 5.5], [1.511, 4.363, 5.5], [-6.045, 12.215, 5.5], [3.023, 1.745, 5.5], [-0.904, 2.666, 15.881], [1.75, 1.285, 15.81], [0.765, 6.572, 15.779], [-4.743, 9.243, 15.806], [-2.092, 7.879, 15.884], [-3.013, 13.121, 15.794], [1.302, 4.008, 15.806], [-0.58, 0.026, 15.884], [-1.501, 5.268, 15.794], [-2.415, 10.518, 15.881], [-4.295, 6.52, 15.81], [-5.28, 11.807, 15.779], [-0.104, 4.623, 17.899], [2.65, 3.308, 17.906], [-2.892, 5.91, 17.899], [-3.886, 11.168, 17.896], [-1.112, 9.844, 17.906], [-6.667, 12.452, 17.897], [0.399, 1.991, 17.906], [-4.404, 13.763, 17.899], [-2.374, 3.316, 17.896], [-3.395, 8.543, 17.906], [-0.622, 7.217, 17.897], [-6.149, 9.858, 17.899], [-0.994, 2.649, 19.959], [1.776, 1.34, 19.959], [0.769, 6.575, 19.959], [-4.772, 9.193, 19.959], [-2.002, 7.884, 19.959], [-3.009, 13.119, 19.959], [1.273, 3.958, 19.959], [-0.49, 0.031, 19.959], [-1.498, 5.266, 19.959], [-2.506, 10.502, 19.959], [-4.269, 6.575, 19.959], [-5.276, 11.81, 19.959], [-0.113, 4.612, 22.042], [2.658, 3.303, 22.042], [-2.883, 5.921, 22.042], [-3.891, 11.156, 22.042], [-1.12, 9.847, 22.042], [-6.662, 12.465, 22.042], [0.391, 1.994, 22.042], [-4.395, 13.774, 22.042], [-2.38, 3.303, 22.042], [-3.387, 8.538, 22.042], [-0.616, 7.23, 22.042], [-6.158, 9.847, 22.042]]}, "run_times": ["search of a film's placings with PET-MAD (138 atoms): 72 s on 16 vCPUs (AMD EPYC).", "r²SCAN+rVV10 relaxation of a slab in our DFT code (138 atoms): 469 s on 60 vCPUs (AMD EPYC).", "r²SCAN+rVV10 relaxation of a slab in our DFT code, 6 runs (48 to 90 atoms): 39 to 236 s each on 16 vCPUs (AMD EPYC, Intel Xeon)."]}